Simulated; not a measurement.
{"formula": "NaInSe2", "space_group": "R-3m", "property": "elastic stiffness", "method": {"name": "r²SCAN, from the stresses under strains of about 1% with the atoms relaxed, at 0 K", "program": "dft", "known_error": "In our tests of r²SCAN on semiconductors and insulators without moments, the bulk modulus was typically 6% from the measured one (167 crystals), and the shear modulus 4%, mostly too high (57)."}, "notes": ["The constants are the independent ones, in Voigt's notation, with x along a and y in the plane of a and b.", "The first three moduli are a polycrystal's, as Hill's means of Reuss's and Voigt's bounds, and they give the sound speeds and the Debye temperature. The hydrostatic bulk modulus is a single crystal's, in the limit of zero pressure. The minimum conductivity is Cahill's estimate of what vibrations alone would carry in the same solid fully disordered, at high temperature, and isn't the crystal's.", "An elastically stable crystal can still have unstable vibrations.", "The remaining notes are on the crystal's structure and ground state.", "The gap in r²SCAN is typically 20 to 30% too narrow, by our tests."], "values": {"bulk_modulus_GPa": 43.5, "shear_modulus_GPa": 27.0, "young_modulus_GPa": 67.0, "poisson_ratio": 0.24, "elastically_stable": true, "elastic_constants_GPa": {"C11": 92.6, "C12": 31.9, "C13": 21.6, "C33": 64.9, "C44": 24.1, "C14": 3.1}, "density_g_per_cm3": 5.1, "hydrostatic_bulk_modulus_GPa": 42.6, "bulk_modulus_bounds_GPa": [42.6, 44.5], "shear_modulus_bounds_GPa": [26.5, 27.4], "universal_anisotropy_index": 0.21, "bulk_over_shear_modulus": 1.62, "young_moduli_along_x_y_z_GPa": [77.6, 77.6, 57.4], "linear_compressibilities_along_x_y_z_per_TPa": [6.06, 6.06, 11.4], "longitudinal_sound_speed_km_per_s": 3.95, "transverse_sound_speed_km_per_s": 2.3, "mean_sound_speed_km_per_s": 2.55, "debye_temperature_K": 263, "minimum_lattice_thermal_conductivity_W_per_m_K": 0.57}, "structure": {"cell": {"a": 3.997, "c": 20.886}, "sites": [["Na", "3a", 0, 0, 0], ["In", "3b", 0, 0, 0.5], ["Se", "6c", 0, 0, 0.2405]], "relaxed_in": "r²SCAN", "starting_structure": "a measured one from the Crystallography Open Database"}, "ground_state": {"method": "r²SCAN", "program": "dft", "energy_above_hull_meV_per_atom": 0, "magnetic_order": "none"}, "run_times": {"this_property": ["r²SCAN relaxation in a fixed cell for the elastic constants, 5 runs (4 atoms, 242 k-points): from 12 s to 17 s (both of those: 3 steps) on 4 vCPUs (AMD EPYC), summing to 69 s."]}}